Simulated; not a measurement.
{"film": "amorphous In–Ga–Zn oxide (In:Ga:Zn = 5:1:3)", "defect": "one added H", "method": "Plane-wave PAW DFT in VASP 6.6.1, with the potentials In_d, Ga_d_GW, Zn, O and H, at 450 eV, in a periodic amorphous cell of about 72 metal atoms, made self-consistent at the one k-point (¼, ¼, ¼). Each run begins with a rough one in PBEsol, which in a charged cell gives a BRMIX warning, as it starts from neutral atoms. Every run is a single point at a structure that r²SCAN relaxed in our DFT code, in a cell that a learned potential had quenched. A defect's structure is a minimum from a search about one site. It needn't be the lowest there, nor its charge the stable one. The cell has one defect for about 100 O, and a uniform background cancels any charge. Its O are matched to the perfect film's by the least movement, which also names any vacant site, and a distance from the defect is from the nearest of that site and its H. r²SCAN and LAK are meta-GGAs, and HSE06 is a screened hybrid. A shift is a core electron's binding energy, as XPS sees it, less its element's mean in the perfect cell. An initial-state shift has no hole, and is that of the depth of r²SCAN's 1s level, for the metals too. A shift with the hole comes from the cost in total energy of taking an electron from one atom's O 1s, In 3d, Ga 2p or Zn 2p shell and out of the cell, while the valence electrons relax, without spin, and the atoms and the other core electrons are held. That cost less the 1s level's depth is set against its mean over eight O, or two atoms of that metal, drawn at random from the perfect cell, and the difference is added to the initial-state shift. A defect's cell is aligned with the perfect one on the levels of the half of the atoms that lie furthest from the defect. The atoms described are any hydroxyl's O, the nearest metal to any H on metal and, where electrons are trapped, the nearby metal or pair of metals whose spheres gain most s electrons in r²SCAN. Beside an H, those must also match the metals that hold the electrons in our DFT code. If that leaves no O or no metal, the most changed one is added, which is that within 4 Å whose 1s level the defect moves most, up or down. In, Ga and Zn count as bonded to O within 2.65, 2.35 and 2.5 Å, and to H within 2.45, 2.2 and 2.25, and H to O within 1.3.", "film's_making": "The film is modelled by 6 cubic, periodic and stoichiometric cells of 168 atoms, with no surface and no hydrogen of their own. A learned potential cooled each from a melt, at 10 K/ps from 1,900 to 700 K, at no pressure. 2 more of this film's cells were dropped for beginning to crystallise. r²SCAN relaxed the cells to zero pressure, though a cube keeps a shear stress of about 1 GPa, and aged them: it put a vacancy (neutral, and +2) or a proton at each O, or a hydride beside each metal atom, relaxed, undid that and relaxed again, and kept any form that was over 0.04 eV lower with no O–O or metal–metal bond. A wider search can still find lower ones. A sputtered or ALD film isn't made so, and its structure may differ.", "known_errors": "An initial-state shift can have the wrong sign beside a defect: in our first 450 or so defects, r²SCAN's hole added 0.4 to 1.0 eV at a hydroxyl, and took 0.3 to 1.0 eV from a metal with trapped electrons, 0.2 ± 0.1 from a hydride's metal and 0.1 ± 0.2 from an O beside a vacancy. Beside a charged defect that was alone, with no free carriers, the shifts would be roughly 0.2 eV higher for each positive charge and lower for each negative one, which can be 100% of them, and that isn't added. The few drawn atoms leave the zero of the shifts with a hole unsure by about 0.04 eV, or 8% of a shift of 0.5 eV. In five defects' cells, a cutoff of 600 eV or four k-points moved r²SCAN's shifts by at most 0.01 eV, or 2% of their mean size. Between gases, such shifts were within about 5% of those of PySCF with all electrons, though each metal had only two or three gases. No larger cell was tried, and no second code has repeated a film.", "lab_check": "Against hydroxyls' measured O 1s shifts in eight crystalline hydroxides and oxyhydroxides, r²SCAN's were 14% (0.16 eV) off on average, mostly too small, which passes our bar of 25%. LAK's and HSE06's were 12% off. In amorphous InGaZnO₄, ZnGa₂O₄ and ZnAl₂O₄, seven separations of O 1s from a metal's line, less the same in that metal's own oxide, were 92% (0.23 eV) off in r²SCAN, which misses that bar, though the sources themselves scatter by 0.1 to 0.3 eV. The shifts of metal–metal bonds in GaSe and InSe had the right sign and were 33% too small, but are too few for a test. No shift at a vacancy or a hydride was checked.", "series": "XPS shifts: added H atoms in amorphous In–Ga–Zn oxide (In:Ga:Zn = 5:1:3)", "cell": {"name": "cell 1, site 118", "atoms_with_no_defect": "In40 Ga8 Zn24 O96", "side_Å": 12.89, "film's_density_g/cm³": 6.31}, "charge": "−1", "hydrogen_is": "a hydroxyl", "atoms_within_4_Å_of_the_defect_or_described_below,_by_their_numbers_in_this_cell,_xyz_in_Å": "H 168: 0.00 0.00 0.00; O 74: 0.49 -0.28 0.81; O 101: -0.69 0.07 -1.67; Zn 60: 2.35 -0.21 -0.11; Zn 49: -2.32 0.62 -0.46; O 140: -1.03 2.13 0.65; In 11: 0.30 1.20 2.42; In 17: -0.97 -1.59 1.98; Ga 40: 0.23 -1.34 -2.37; O 80: 1.87 -1.41 -1.53; O 125: -2.72 -0.75 0.86; Zn 50: -0.68 1.62 -2.81; Zn 51: 0.50 3.33 0.35; O 118: -0.31 -3.30 0.84; O 105: -1.38 0.16 3.17; O 113: 3.19 1.43 0.23; O 102: -0.21 -3.10 -1.88; O 165: 2.18 0.27 3.17; In 35: 1.50 -3.53 -0.52; O 106: 1.46 2.94 2.06; In 24: -3.87 0.92 -2.63", "about_this_form": ["In r²SCAN this form's highest filled level lies over the conduction edge or within 0.3 eV of it, so in a larger cell the band may take its electrons.", "Its H is bonded as at charge +1, and metals nearby trap the two further electrons. Except in Ga-rich films with no In, such forms nearly always lie over their site's form at +1 in HSE06, even with the Fermi level at the conduction edge."], "atoms": [{"line": "O 1s of atom 74", "is": "a hydroxyl's O", "neighbours_(and_how_many_O_each_metal_has)": "Zn at 2.07 Å (4 O), In at 2.19 Å (6 O), In at 2.29 Å (6 O); H at 0.987 Å", "from_the_defect_Å": 0.99, "in_the_perfect_film": "Zn at 1.98 Å (4 O), Zn at 2.05 Å (4 O), In at 2.12 Å (5 O), In at 2.20 Å (6 O)", "moved_from_there_Å": 0.15, "initial-state_shift_in_r²SCAN_eV": 1.24, "of_which_the_change_from_the_perfect_film_eV": 0.99, "shift_with_the_hole_eV": {"r²SCAN": 1.91, "LAK": 2.04, "HSE06": 1.94}}, {"line": "In 3d of atom 24", "is": "a metal with a share of the trapped electrons", "neighbours": "O at 2.22, 2.27, 2.29, 2.31 and 2.31 Å; nearest metal Zn at 2.68 Å", "from_the_defect_Å": 4.77, "in_the_perfect_film": "O at 2.09, 2.15, 2.16, 2.18 and 2.21 Å; nearest metal Zn at 3.00 Å", "moved_from_there_Å": 0.54, "s_electrons_gained_in_r²SCAN": 0.11, "initial-state_shift_in_r²SCAN_eV": 0.25, "of_which_the_change_from_the_perfect_film_eV": -0.7, "shift_with_the_hole_eV": {"r²SCAN": -0.43, "LAK": -0.46, "HSE06": -0.55}}, {"line": "Zn 2p of atom 49", "is": "a metal with a share of the trapped electrons", "neighbours": "O at 1.95, 2.10 and 2.28 Å; nearest metal In at 2.68 Å", "from_the_defect_Å": 2.45, "in_the_perfect_film": "O at 1.95, 1.95, 1.95 and 2.05 Å; nearest metal In at 2.92 Å", "moved_from_there_Å": 1.09, "s_electrons_gained_in_r²SCAN": 0.08, "initial-state_shift_in_r²SCAN_eV": 0.89, "of_which_the_change_from_the_perfect_film_eV": 0.79, "shift_with_the_hole_eV": {"r²SCAN": 0.12, "LAK": 0.08, "HSE06": 0.05}}], "other_atoms_within_4_Å": {"columns": "the atom (and its neighbours), its distance from the defect in Å, its initial-state shift in r²SCAN, and the change in that from the perfect film, in eV", "rows": ["O 101 (GaZn2) 1.81 0.57 -0.11", "Zn 60 (4 O) 2.36 0.20 0.30", "O 140 (InGaZn2, was GaZn2) 2.46 0.62 0.19", "In 11 (6 O, was 5 O) 2.72 0.30 0.33", "In 17 (6 O) 2.72 -0.23 0.32", "Ga 40 (4 O) 2.73 0.41 0.10", "O 80 (In2GaZn) 2.79 0.68 0.05", "O 125 (In3Zn) 2.95 0.09 0.11", "Zn 50 (3 O) 3.31 0.88 -0.08", "Zn 51 (4 O) 3.39 0.37 0.18", "O 118 (In3Zn) 3.42 0.24 0.13", "O 105 (In4) 3.46 0.06 0.22", "O 113 (In2Zn2) 3.51 -0.26 0.06", "O 102 (InGa2Zn) 3.63 0.80 0.03", "O 165 (In3Zn, was In3) 3.86 -0.09 0.45", "In 35 (6 O) 3.87 0.31 0.11", "O 106 (In2Zn2) 3.88 0.17 -0.18"]}, "initial-state_shifts_in_r²SCAN_of_the_cell's_95_O_other_than_a_hydroxyl's": {"mean_change_from_the_perfect_film_of_the_10_within_4_Å_eV": 0.1, "greatest_eV": {"here": 0.8, "at_the_same_sites_in_the_perfect_film": 1.18}, "number_over_+0.8_eV": {"here": 1, "at_the_same_sites_in_the_perfect_film": 2}}, "rough_addition_to_the_shifts_beside_the_defect_if_it_were_alone,_with_no_background_or_free_carriers,_as_a_point_charge_in_the_film's_calculated_static_permittivity_eV": -0.19, "mean_seconds_for_one_hole_on_16_vCPUs,_with_the_last_two_starting_from_r²SCAN's_orbitals": {"the start in PBEsol": 298, "r²SCAN": 466, "LAK": 590, "HSE06": 2740}, "run_times": ["r²SCAN ground state, with core levels and field gradients, in VASP, 2 runs (168 to 169 atoms): 577 to 720 s each on 16 vCPUs (AMD EPYC, Intel Xeon).", "single points with a core hole in r²SCAN, then LAK, then HSE06, in VASP, 3 runs (169 atoms): 3,964 to 4,276 s each on 16 vCPUs (AMD EPYC, Intel Xeon).", "LAK ground state, with core levels and field gradients, in VASP (169 atoms): 735 s on 16 vCPUs (AMD EPYC).", "HSE06 ground state, with core levels and field gradients, in VASP (169 atoms): 3,886 s on 16 vCPUs (AMD EPYC)."]}